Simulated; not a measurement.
{"formula": "Ba2SrGaO", "space_group": "P4/mmm", "property": "orbital make-up of the electronic states", "method": {"name": "r²SCAN+rVV10, with Löwdin's projections of the states", "program": "our DFT code", "known_error": "In our tests on 61 crystals, our DFT code and VASP agreed within 0.05 eV on a centre and 1 point on a share nine times in ten, but another choice of orbitals often changes a share by 10 to 60% of itself, and typically moves a centre by 0.1 eV, or by 0.3 for an early metal's d and 0.7 for a metal's p."}, "notes": ["Our DFT code projects the states on free atoms' orbitals, made orthogonal by Löwdin's method, and our own script averages over energy, so counts and shares are approximate.", "A shell's centre is the mean energy of the middle 80% of its filled states, over all its element's atoms, and its marks are the means around their 10% and 90% points. Its count includes its share of the bonds, so a formally empty shell has one too.", "What a shell has below the lowest energy that is counted, as in the 2s bands of N, O and F, is left out, so its count can be short.", "Energies are from the Fermi level, and states are counted down to −12 eV, or −17 for Ba 5p and Ga 4s. A shell may have gaps between its marks, so its centre is a mean and needn't be a level. Weight in a distant band can pull a mark far out, and the centre too.", "Densities of states are of both spins, and are converged to about 5%, except beside narrow peaks and in dips. Those at the Fermi level are averaged over about 0.1 eV, so beside a steep edge they take in its tail.", "The rest of the states lies in shells that aren't named, such as most elements' outer s, or in no orbital, as between the atoms. Most metals' empty p shells aren't projected on, so their neighbours' counts and shares take in part of that weight.", "The empty d shells of Ba and Sr are projected on for the shares, and not for the counts.", "The d shells of Ba and Sr are wide enough to take in part of the neighbours' states, so their weight at the Fermi level can be too high.", "These states are calculated without spin–orbit coupling, which would split Ba 5p.", "The remaining notes are on the crystal's structure and ground state.", "r²SCAN+rVV10 can give a metal moments that are too large, or that the real one lacks, and can choose the wrong order."], "structure": {"cell": {"a": 5.475, "c": 4.986}, "sites": [["Ba", "2e", 0, 0.5, 0.5], ["Sr", "1a", 0, 0, 0], ["Ga", "1c", 0.5, 0.5, 0], ["O", "1b", 0, 0, 0.5]], "relaxed_in": "r²SCAN+rVV10", "starting_structure": "a calculated one from the Alexandria database"}, "values": {"filled_shells": {"Ba 5p": {"electrons_per_atom": 5.9, "centre_eV": -13.96, "lower_mark_eV": -14.4, "upper_mark_eV": -13.6}, "Ga 4s": {"electrons_per_atom": 1.7, "centre_eV": -5.27, "lower_mark_eV": -5.7, "upper_mark_eV": -4.9}, "Ga 4p": {"electrons_per_atom": 3.3, "centre_eV": -0.72, "lower_mark_eV": -1.4, "upper_mark_eV": -0.2}, "O 2p": {"electrons_per_atom": 5.3, "centre_eV": -3.96, "lower_mark_eV": -4.6, "upper_mark_eV": -3.3}}, "states_at_the_fermi_level_per_eV_per_atom": 0.33, "mean_states_per_eV_per_atom_in_ranges_from_the_fermi_level": {"−1.5 to 0 eV": 0.63, "−0.3 to 0 eV": 0.64, "0 to 0.3 eV": 0.33, "0 to 1.5 eV": 0.47}, "shares_at_the_fermi_level_percent": {"Ga 4p": 42, "Ba 5d": 37, "Sr 4d": 13, "Ga 4s": 1, "the rest": 7}, "states_at_the_fermi_level_per_eV_per_atom_of_its_element": {"Ba 5d": 0.31, "Sr 4d": 0.22, "Ga 4s": 0.009, "Ga 4p": 0.69, "O 2p": 0.003}}, "ground_state": {"method": "r²SCAN+rVV10", "program": "our DFT code", "energy_above_hull_meV_per_atom": 70, "magnetic_order": "antiferromagnetic"}, "notes_on_the_results": {"notes": ["Within 1.5 eV of the Fermi level the density of states, per eV and atom and averaged over about 0.1 eV, is highest (0.88) at −0.55 eV. It stays above half of that from −1.43 to −0.08 eV. Within 1.5 eV of the Fermi level it is lowest (0.28) at +0.65 eV."]}, "run_times": {"this_property": ["Our DFT code, r²SCAN+rVV10 single point with density of states, 2 runs (10 atoms, 196 k-points, 1,008-point k-mesh for the density of states, spin-polarised): 37 to 39 s each on 16 vCPUs (AMD EPYC).", "Of these, the runs added for the analysis of the shells (methods run: r²SCAN+rVV10) used 9.9 vCPU-minutes.", "Of these, the runs added for the analysis of the Fermi level (methods run: r²SCAN+rVV10) used 10 vCPU-minutes.", "A calculation may also rest on runs that weren't added for it."]}}